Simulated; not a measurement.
{"formula": "MgTi4", "space_group": "Immm", "property": "altermagnetism and spin splitting", "method": {"name": "r²SCAN", "program": "dft", "known_error": "Its classing of a given order agreed with a second analysis for all 137 antiferromagnets in our tests, so it is as sure as the calculated order and structure."}, "notes": ["The remaining notes are on the crystal's structure and ground state.", "r²SCAN can give a metal moments that are too large, or that the real one lacks, and can choose the wrong order."], "structure": {"cell": {"a": 2.966, "b": 4.196, "c": 14.813}, "sites": [["Mg", "2a", 0, 0, 0], ["Ti", "4i", 0, 0, 0.2039], ["Ti", "4i", 0, 0, 0.3911]], "relaxed_in": "r²SCAN", "starting_structure": "a calculated one from the Alexandria database"}, "values": {"is_altermagnet": false, "largest_spin_moment_within_a_sphere_μB": 1.07}, "ground_state": {"method": "r²SCAN", "program": "dft", "energy_above_hull_meV_per_atom": 95, "magnetic_order": "antiferromagnetic"}, "notes_on_the_results": {"notes": ["In the calculated order, spins are opposed in all of the Ti2–Ti2 pairs at 2.97 Å and in none at 3.22 Å. An element's sites are numbered as they come in the structure. The real crystal's pattern can be another.", "It isn't an altermagnet, since a translation takes one spin's atoms to the other's, which makes the two spins' bands the same at every k-point. None of the orders that were searched is one."]}}